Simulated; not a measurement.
{"formula": "Au3GeBi2", "space_group": "Imm2", "property": "Bader charges", "method": {"name": "r²SCAN, with Bader's analysis of the density", "program": "our DFT code", "known_error": "In our tests on over 100 crystals, our DFT code's and VASP's mean charges of an element differed by 0.01 e in the median, and by about 0.3 e at most, in perchlorates, where our DFT code's match a calculation with all the electrons."}, "notes": ["Sites are numbered by element in the order of the structure's list, and are given only where an element's atoms differ by 0.05 e or more.", "A Bader charge is not an oxidation state: in a salt it's usually smaller, and in an alloy it also counts how the atoms share the space.", "Our own script averages the atoms' charges, and gives any maximum of the density on a bond between two like atoms of a non-metal or metalloid to those atoms.", "Electrons between the atoms, as in an electride, count as an atom's unless the density has a maximum there.", "The values leave out spin–orbit coupling."], "structure": {"cell": {"a": 4.028, "b": 15.812, "c": 4.271}, "sites": [["Au", "2a", 0, 0, 0], ["Au", "4d", 0, 0.3708, 0.258], ["Ge", "2b", 0, 0.5, 0.8846], ["Bi", "4d", 0, 0.1791, 0.2739]], "relaxed_in": "r²SCAN", "starting_structure": "a calculated one from the Alexandria database"}, "values": {"mean_charges_e": {"Au": -0.54, "Ge": 0.48, "Bi": 0.57}, "charges_of_unlike_sites_e": {"Au1": -0.42, "Au2": -0.6}, "mean_basin_volumes_Å3": {"Au": 23.0, "Ge": 16.7, "Bi": 25.1}}, "ground_state": {"method": "r²SCAN", "program": "our DFT code", "energy_above_hull_meV_per_atom": 87, "magnetic_order": "none"}, "run_times": {"this_property": ["Our DFT code, r²SCAN single point with Bader charges (6 atoms, 720 k-points): 34 s on 4 vCPUs (AMD EPYC)."]}}